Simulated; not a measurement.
{"material": "amorphous Ni₈₄P₁₆", "nominal_atomic_percent": {"Ni": 84, "P": 16}, "how_its_cells_were_made": "The learned potential PET-MAD-S 1.6 cooled 6 melts of about 100 atoms (starting temperature 1500 to 1700 K) at 17 to 18 K/ps, with its pressure corrected to DFT's, to 45% of their starting temperature, and then to 300 K in a few ps. VASP, in r²SCAN at one k-point, with collinear spin from a ferromagnetic start, then relaxed each glass's atoms and volume at 0 K. So fast a quench leaves more disorder than a real glass has, and the composition may really crystallise or unmix.", "cell": "Number 6 of 6. One cell's values scatter about the glass's.", "atoms_in_the_cell": {"Ni": 84, "P": 16}, "structure": {"method": "A learned potential's quench, relaxed in r²SCAN by VASP.", "cubic_cell_side_angstrom": 10.23, "positions_angstrom": {"Ni": [[3.71, 1.22, 3.65], [9.0, 0.06, 0.57], [8.33, 9.05, 7.71], [8.19, 4.67, 4.42], [4.46, 3.38, 2.37], [7.44, 0.89, 9.04], [7.1, 1.78, 1.08], [6.97, 3.48, 9.43], [9.08, 2.44, 10.13], [5.0, 1.86, 9.07], [7.33, 6.95, 5.09], [3.18, 0.37, 9.85], [4.96, 5.76, 1.57], [4.63, 3.99, 10.12], [0.91, 1.21, 0.4], [3.3, 5.1, 3.4], [8.2, 2.4, 5.4], [9.91, 0.59, 8.52], [0.99, 0.7, 3.14], [0.74, 2.94, 8.58], [4.02, 6.64, 7.77], [1.62, 6.76, 0.22], [6.88, 9.58, 1.76], [6.89, 2.82, 3.32], [3.98, 1.7, 6.72], [5.85, 1.37, 5.07], [8.6, 3.95, 1.98], [3.63, 9.32, 7.75], [9.4, 0.26, 5.31], [9.78, 4.25, 6.33], [4.32, 9.24, 1.77], [1.37, 4.5, 4.74], [0.69, 3.85, 0.55], [1.96, 0.29, 5.44], [2.86, 2.62, 0.47], [2.26, 4.95, 8.81], [4.79, 1.33, 1.28], [5.49, 9.93, 9.89], [5.5, 5.53, 5.93], [8.61, 0.95, 2.98], [8.75, 2.58, 7.77], [9.01, 6.53, 6.99], [5.74, 0.11, 7.35], [0.39, 2.02, 6.24], [7.43, 4.58, 7.1], [2.24, 3.59, 6.73], [9.13, 4.6, 8.92], [4.47, 7.06, 4.03], [5.25, 7.96, 6.11], [5.81, 5.03, 3.65], [10.04, 8.29, 9.5], [1.93, 6.79, 4.13], [0.58, 9.12, 6.88], [8.36, 8.65, 3.62], [0.59, 5.05, 2.63], [8.49, 7.88, 1.25], [9.83, 6.41, 4.62], [5.87, 8.18, 8.4], [2.68, 4.88, 1.2], [3.24, 5.64, 5.75], [5.92, 5.69, 9.03], [1.14, 6.02, 6.62], [0.58, 8.75, 4.36], [0.44, 7.38, 2.34], [4.2, 9.89, 5.5], [7.31, 5.65, 0.88], [1.92, 7.6, 8.23], [10.0, 2.89, 3.99], [7.15, 9.42, 5.58], [3.04, 7.21, 2.05], [1.97, 2.96, 2.72], [1.95, 1.01, 7.76], [1.62, 9.15, 1.12], [5.9, 7.67, 0.52], [6.36, 2.44, 7.22], [6.59, 7.15, 2.75], [4.15, 3.45, 4.95], [3.65, 8.19, 9.92], [2.89, 9.02, 3.67], [8.0, 6.94, 9.16], [5.67, 9.09, 3.81], [9.7, 5.89, 0.6], [4.55, 4.08, 7.63], [2.66, 8.06, 5.94]], "P": [[6.03, 0.86, 2.99], [2.12, 2.38, 4.86], [3.84, 6.08, 9.91], [6.34, 3.81, 1.35], [0.24, 6.24, 8.69], [10.05, 2.34, 1.92], [6.34, 3.61, 5.34], [8.66, 6.12, 2.71], [1.48, 9.56, 9.04], [9.9, 9.39, 2.31], [9.11, 8.27, 5.68], [7.51, 9.0, 9.81], [6.79, 6.67, 7.24], [2.74, 0.73, 1.76], [3.07, 2.75, 8.57], [7.85, 0.81, 6.85]]}}, "density": {"method": "The volume that VASP's r²SCAN gave after the learned potential's quench.", "known_error": "Against 31 measured amorphous metals it was 3% high on average, and its root-mean-square error in a change was 9%.", "g_per_cm3": 8.42}}